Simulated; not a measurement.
{"title": "Cu dissolved in Ni₃Si", "series": ["Cu in silicides, between the sites", "Cu in silicides, on a metal's site", "Cu in silicides, on a non-metal's site", "Guests in Ni₃Si, between the sites", "Guests in Ni₃Si, on the Ni site", "Guests in Ni₃Si, on the Si site"], "method": "Plane-wave PAW DFT in our DFT code, in a neutral periodic cell of the ideal crystal, of fixed size, at 0 K, with no zero-point energy or spin–orbit coupling. The learned potential PET-MAD-S 1.6 proposed starting structures, and gives none of the values. r²SCAN relaxed them with quicker settings: a 2×2×2 k-mesh, a smearing of 0.2 eV, coarser grids, larger cores for a host's late metals, and plane waves that fade out around 390 eV. r²SCAN's energies are single points at those structures, on a 7×7×7 mesh (interpolated from a coarser one) with that cutoff at 510 eV and a search for lower electronic and magnetic states, and are extrapolated from a smearing of 0.1 eV to none. PBEsol, RPBE and optB86b-vdW gave single points on the coarse mesh, with spin only where r²SCAN has moments and with those structures stretched to each one's own lattice, and take r²SCAN's correction for the mesh.", "definitions": "A solution energy is that of putting one guest atom in the crystal, and is positive where that costs energy. The guest comes from face-centred cubic Cu. A removed host atom goes to a reservoir at either of two limits. Each is where the host meets that pure element (face-centred cubic Ni; diamond-cubic Si) or, if that comes first, where the other element's vacancies cost nothing. Each method has its own limits, which are named as in r²SCAN. These are outer bounds, which ignore antisites, the host's other compounds and any that the guest would form. A relaxation volume is by how much the defect would swell a free crystal, from the cell's pressure. The strain energy is roughly what that swelling would take off the solution energy, and hasn't been taken off. A route's highest saddle includes the making of any vacancy, and so is its activation energy in equilibrium, along its easiest direction. Routes and sites that aren't listed aren't compared, and may be lower.", "known_errors": "These solution energies haven't been checked against measurements. Interstitials' barriers in compounds haven't been checked against measurements. In compounds, activation energies were on average 51% off the measured ones, and 9 of 10 were too high. That misses our mark for the values. In tests, a final mesh 1.6 times as dense moved 9 solution energies by 0.03 eV on average (0.9% of their size, and 0.06 eV at most). Cells of twice the size moved 15 solution energies by 0.05 eV on average (1.4% of their size, and 0.19 eV at most). VASP in our DFT code's place moved 9 solution energies by 0.01 eV on average (0.3% of their size, and 0.03 eV at most).", "doubts": ["Some of these results are doubtful; see the notes after them."], "host": {"name": "Ni₃Si", "structure": "Cu₃Au type", "space_group": "Pm-3m (221)", "r²SCAN lattice constants, Å": [3.464, 3.464, 3.464], "r²SCAN bulk modulus, GPa": 240, "supercell": "108 sites, at least 10.39 Å from their images", "formation energy, eV per atom": {"r²SCAN": -0.43, "PBEsol": -0.53, "RPBE": -0.43, "optB86b-vdW": -0.45}, "r²SCAN mean Bader charges, e": {"Ni": -0.16, "Si": 0.47}, "r²SCAN chemical potentials, in eV from the pure elements'": {"Ni-rich": {"Ni": 0.0, "Si": -1.74}, "Si-rich": {"Ni": -0.58, "Si": 0.0}}}, "sites": {"on the Ni site": {"solution energy, eV": {"against pure Ni": {"r²SCAN": 0.41, "PBEsol": 0.44, "RPBE": 0.43, "optB86b-vdW": 0.43}, "Ni-rich": {"r²SCAN": 0.41, "PBEsol": 0.44, "RPBE": 0.43, "optB86b-vdW": 0.43}, "Si-rich": {"r²SCAN": -0.17, "PBEsol": -0.27, "RPBE": -0.14, "optB86b-vdW": -0.17}}, "agreement": "r²SCAN, PBEsol, RPBE and optB86b-vdW put its value against pure Ni from 0.41 to 0.44 eV, a spread of 7% of r²SCAN's value.", "in r²SCAN": {"guest's nearest atoms' distances, Å": {"Ni": [2.44, 2.44, 2.44, 2.44, 2.44, 2.44, 2.44, 2.44], "Si": [2.5, 2.5, 2.5, 2.5]}, "guest's Bader charge, e": -0.02, "guest's Bader volume, Å³": 10.2, "guest's moment, μB": 0.0, "relaxation volume, Å³": 1.1, "those distances in the perfect crystal, Å": {"Si": [2.45, 2.45, 2.45, 2.45], "Ni": [2.45, 2.45, 2.45, 2.45, 2.45, 2.45, 2.45, 2.45]}, "guest's distance from the site, Å": 0.0, "largest move of a host atom, Å": 0.06, "strain energy of the fixed cell, eV": 0.0, "atoms around the guest (x y z from it, Å)": "Ni 1.74 0.00 1.72; Ni 0.00 1.74 -1.72; Ni 1.74 0.00 -1.72; Ni 0.00 -1.74 -1.72; Ni -1.74 0.00 -1.72; Ni -1.74 0.00 1.72; Ni 0.00 1.74 1.72; Ni 0.00 -1.74 1.72; Si 1.77 1.77 0.00; Si -1.77 1.77 0.00; Si 1.77 -1.77 0.00; Si -1.77 -1.77 0.00; Ni 0.00 0.00 3.45; Ni 0.00 0.00 -3.45; Ni 3.47 0.00 0.00; Ni 0.00 3.47 0.00; Ni -3.47 0.00 0.00; Ni 0.00 -3.47 0.00"}}, "on the Si site": {"solution energy, eV": {"against pure Si": {"r²SCAN": 2.22, "PBEsol": 2.55, "RPBE": 2.12, "optB86b-vdW": 2.23}, "Ni-rich": {"r²SCAN": 0.48, "PBEsol": 0.43, "RPBE": 0.42, "optB86b-vdW": 0.42}, "Si-rich": {"r²SCAN": 2.22, "PBEsol": 2.55, "RPBE": 2.12, "optB86b-vdW": 2.23}}, "agreement": "r²SCAN, PBEsol, RPBE and optB86b-vdW put its value against pure Si from 2.12 to 2.55 eV, a spread of 19% of r²SCAN's value.", "in r²SCAN": {"guest's nearest atoms' distances, Å": {"Ni": [2.48, 2.48, 2.48, 2.48, 2.48, 2.48, 2.48, 2.48, 2.48, 2.48, 2.48, 2.48]}, "guest's Bader charge, e": 0.04, "guest's Bader volume, Å³": 10.4, "guest's moment, μB": -0.04, "relaxation volume, Å³": 1.6, "those distances in the perfect crystal, Å": {"Ni": [2.45, 2.45, 2.45, 2.45, 2.45, 2.45, 2.45, 2.45, 2.45, 2.45, 2.45, 2.45]}, "guest's distance from the site, Å": 0.0, "largest move of a host atom, Å": 0.03, "strain energy of the fixed cell, eV": 0.0, "atoms around the guest (x y z from it, Å)": "Ni -1.75 1.75 0.00; Ni 1.75 1.75 0.00; Ni 0.00 1.75 -1.75; Ni 1.75 0.00 -1.75; Ni 0.00 1.75 1.75; Ni -1.75 -1.75 0.00; Ni 0.00 -1.75 -1.75; Ni -1.75 0.00 -1.75; Ni 1.75 0.00 1.75; Ni -1.75 0.00 1.75; Ni 0.00 -1.75 1.75; Ni 1.75 -1.75 0.00; Si -3.43 0.00 0.00; Si 0.00 -3.44 0.00; Si 3.44 0.00 0.00; Si 0.00 3.44 0.00; Si 0.00 0.00 -3.44; Si 0.00 0.00 3.44"}}, "added, as an interstitial": {"solution energy, eV": {"r²SCAN": 4.06, "PBEsol": 4.01, "RPBE": 3.52, "optB86b-vdW": 3.67}, "agreement": "r²SCAN, PBEsol, RPBE and optB86b-vdW put it from 3.52 to 4.06 eV, a spread of 13% of r²SCAN's value.", "in r²SCAN": {"form": "The guest is on a site of Ni, 0.09 Å from its centre. Empty or shared site: Ni (2.4 Å from the guest). An atom of Ni (2.6 Å from the guest) lies off the sites, 2.03 Å from an atom of Ni. An atom of Ni (2.6 Å from the guest) lies off the sites, 2.03 Å from an atom of Ni.", "guest's nearest atoms' distances, Å": {"Ni": [2.47, 2.48, 2.5, 2.5, 2.5, 2.5, 2.51, 2.56, 2.56], "Si": [2.57, 2.57, 2.57, 2.57]}, "guest's Bader charge, e": 0.1, "guest's Bader volume, Å³": 10.3, "guest's moment, μB": -0.01, "relaxation volume, Å³": 20.0, "atoms around the guest (x y z from it, Å)": "Ni 1.82 0.00 -1.68; Ni -1.65 0.00 1.85; Ni -1.66 1.84 0.36; Ni -1.66 -1.84 0.36; Ni 1.80 1.74 0.07; Ni 1.80 -1.74 0.07; Ni 1.77 0.00 1.78; Ni -1.65 1.01 -1.66; Ni -1.65 -1.01 -1.66; Si 0.09 -1.77 1.86; Si 0.09 1.77 1.86; Si 0.31 1.89 -1.72; Si 0.31 -1.89 -1.72; Ni -3.33 0.00 0.01; Ni 0.02 0.00 -3.35; Ni 0.08 3.49 0.07; Ni 0.08 -3.49 0.07", "strain energy of the fixed cell, eV": 0.27}}}, "compared": {"Ni-rich": {"lowest of these sites": {"r²SCAN": "Ni site", "PBEsol": "Si site", "RPBE": "Si site", "optB86b-vdW": "Si site"}, "each route's highest saddle over the guest on its lowest site, eV": {"as an interstitial": {"r²SCAN": 4.07, "PBEsol": 3.98, "RPBE": 3.46, "optB86b-vdW": 3.63}, "by Ni vacancies": {"r²SCAN": 2.63, "PBEsol": 2.74, "RPBE": 2.29, "optB86b-vdW": 2.48}}, "lowest of these routes": {"r²SCAN": "by Ni vacancies", "PBEsol": "by Ni vacancies", "RPBE": "by Ni vacancies", "optB86b-vdW": "by Ni vacancies"}}, "Si-rich": {"lowest of these sites": {"r²SCAN": "Ni site", "PBEsol": "Ni site", "RPBE": "Ni site", "optB86b-vdW": "Ni site"}, "each route's highest saddle over the guest on its lowest site, eV": {"as an interstitial": {"r²SCAN": 4.65, "PBEsol": 4.68, "RPBE": 4.02, "optB86b-vdW": 4.22}, "by Ni vacancies": {"r²SCAN": 2.05, "PBEsol": 2.03, "RPBE": 1.71, "optB86b-vdW": 1.87}}, "lowest of these routes": {"r²SCAN": "by Ni vacancies", "PBEsol": "by Ni vacancies", "RPBE": "by Ni vacancies", "optB86b-vdW": "by Ni vacancies"}}}, "notes_on_the_results": {"doubts": ["The route by Ni vacancies has doubts, which its own record lists."]}, "run_times": ["r²SCAN relaxation of the perfect supercell, in our DFT code (108 atoms): 38 s on 16 vCPUs (AMD EPYC).", "r²SCAN single points at the full cutoff, on the fine mesh with a search for lower electronic states, and on the coarse mesh, in our DFT code, 11 runs (108 to 109 atoms): 52 to 103 s each on one H100.", "single points in PBEsol, RPBE, optB86b-vdW, in our DFT code, 4 runs (108 to 109 atoms): 10 to 153 s each on one H100.", "relaxations of a reference crystal or molecule in each functional, in our DFT code, 8 runs (1 to 8 atoms): 6 to 20 s each on 8 vCPUs (AMD EPYC).", "a search for single sites' forms with the learned potential PET-MAD-S 1.6, which only proposes structures, 2 runs (108 atoms): 47 to 122 s each on 4 vCPUs (Intel Xeon).", "r²SCAN relaxations of one site, in our DFT code, 2 runs (108 atoms): 44 to 47 s each on 8 vCPUs (AMD EPYC).", "a search for forms and paths with the learned potential PET-MAD-S 1.6, which only proposes structures (109 atoms): 1,454 s on 8 vCPUs (AMD EPYC).", "a stretch of the search for the lowest path, which is many r²SCAN relaxations and elastic bands, in our DFT code (109 atoms): 363 s on one H100."]}